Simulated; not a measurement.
{"formula": "Y2Co5Ga4", "space_group": "Fmmm", "property": "Bader charges", "method": {"name": "r²SCAN, with Bader's analysis of the density", "program": "our DFT code", "known_error": "In our tests on over 100 crystals, our DFT code's and VASP's mean charges of an element differed by 0.01 e in the median, and by about 0.3 e at most, in perchlorates, where our DFT code's match a calculation with all the electrons."}, "notes": ["Sites are numbered by element in the order of the structure's list, and are given only where an element's atoms differ by 0.05 e or more.", "A Bader charge is not an oxidation state: in a salt it's usually smaller, and in an alloy it also counts how the atoms share the space.", "Our own script averages the atoms' charges, and gives any maximum of the density on a bond between two like atoms of a non-metal or metalloid to those atoms.", "Electrons between the atoms, as in an electride, count as an atom's unless the density has a maximum there.", "The remaining notes are on the crystal's structure and ground state.", "r²SCAN puts the magnetic metals Cr, Fe and Co too low in energy beside many of their compounds, so one that has been made can seem unstable, most of all where that element is among its competing phases.", "r²SCAN can give a metal moments that are too large, or that the real one lacks, and can choose the wrong order."], "caution": "The crystal's structure or ground state is in some doubt; see the notes after the results.", "values": {"mean_charges_e": {"Y": 1.73, "Co": -0.51, "Ga": -0.23}, "charges_of_unlike_sites_e": {"Co1": -0.59, "Co2": -0.36, "Co3": -0.61}, "mean_basin_volumes_Å3": {"Y": 15.7, "Co": 15.9, "Ga": 16.0}}, "structure": {"cell": {"a": 5.356, "b": 9.171, "c": 14.269}, "sites": [["Y", "8i", 0, 0, 0.3691], ["Co", "4a", 0, 0, 0], ["Co", "8e", 0.25, 0.25, 0], ["Co", "8f", 0.25, 0.25, 0.25], ["Ga", "16m", 0, 0.1526, 0.1316]], "relaxed_in": "r²SCAN", "starting_structure": "a calculated one from the Alexandria database"}, "ground_state": {"method": "r²SCAN", "program": "our DFT code", "energy_above_hull_meV_per_atom": 145, "magnetic_order": "ferromagnetic", "kind_of_order_is_decided_in_this_method": false}, "notes_on_the_results": {"notes": ["The remaining notes are on the crystal's structure and ground state.", "The magnetic order is undecided, since the lowest states are too close to rank with confidence."]}, "run_times": {"this_property": ["Our DFT code, r²SCAN single point with Bader charges (11 atoms, 600 k-points, spin-polarised): 39 s on 16 vCPUs (AMD EPYC)."]}}